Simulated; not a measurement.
{"formula": "Na3Li3Cr2F12", "space_group": "Ia-3d", "property": "refractive index and optical absorption", "method": {"name": "r²SCAN+U by independent particles, moved to HSE06's gap, without excitons, local fields, phonons or spin–orbit coupling", "program": "dft", "known_error": "We have no test on magnets, and in our tests on 54 other crystals with direct gaps over 1.2 eV, it missed the refractive index measured below the gap by 3% on average."}, "notes": ["In a magnet one shift for all transitions is crude, and those within an ion's own shell, which colour many such crystals, are missing.", "The onsets share the error of HSE06's gap. In our tests on 44 magnetic insulators of 3d metals, HSE06 missed the measured gap, mostly an edge of absorption, by 0.7 eV on average, and was usually too wide.", "The remaining notes are on the crystal's structure and ground state.", "In our tests on five chlorides and bromides, the gap in r²SCAN with a U was up to 1.5 eV too narrow. We have tested no fluoride, whose gap may be several eV too narrow.", "r²SCAN+U can choose the wrong magnetic order, or give one to a crystal that really has none."], "caution": "The crystal's structure or ground state is in some doubt; see the notes after the results.", "structure": {"cell": {"a": 12.245}, "sites": [["Na", "24c", 0.125, 0, 0.25], ["Li", "24d", 0.375, 0, 0.25], ["Cr", "16a", 0, 0, 0], ["F", "96h", 0.03, 0.0496, 0.6453]], "relaxed_in": "r²SCAN+U (U = 1 eV on Cr)", "starting_structure": "a calculated one from the Materials Project"}, "values": {"refractive_index_at_long_wavelengths": 1.42, "electronic_permittivity": 2.02, "refractive_index_at_589_nm": 1.43, "abbe_number": 78, "onset_of_direct_absorption_at_1_per_μm_eV": 6.14, "onset_above_band_gap_eV": 0.12, "onset_of_direct_absorption_at_10_per_μm_eV": 8.66, "direct_absorption_at_589_nm_per_μm": 0, "efficiency_of_an_ideal_solar_cell_0.5_μm_thick_by_direct_absorption_percent": 0.0}, "ground_state": {"method": "r²SCAN+U", "program": "dft", "energy_above_hull_meV_per_atom": 0, "magnetic_order": "ferromagnetic", "kind_of_order_is_decided_in_this_method": false}, "notes_on_the_results": {"notes": ["Every transition is moved up by 1.78 eV, which makes the least direct gap 6.02 eV, as in HSE06. That is also its band gap.", "The transition across r²SCAN+U's least direct gap, at Γ, is forbidden or nearly so: its Kane energy 2|p|²/m is under 0.01 eV. The first transition at that point whose mean Kane energy is 1 eV or more lies 2.60 eV higher.", "Up to 13 eV, the mean ε₂, smoothed by 0.1 eV, has peaks of 3.1 at 10.1 eV and 1.6 at 11.4 eV.", "The remaining notes are on the crystal's structure and ground state.", "The magnetic order is undecided, since the lowest states are too close to rank with confidence.", "The gap depends on the order: in r²SCAN+U and on the same k-points, another state, with opposed spins and no net moment, has a gap that is 0.12 eV wider."]}, "run_times": {"this_property": ["HSE06 single point (80 atoms, 2×2×2 k-mesh, spin-polarised): 36 s on 32 vCPUs (AMD EPYC).", "r²SCAN+U single point with independent-particle optics (80 atoms, 4×4×4 k-mesh, 558 bands, k·p interpolation between the k-points, spin-polarised): 2.2 min on 16 vCPUs (AMD EPYC).", "r²SCAN+U single point with independent-particle optics (80 atoms, 4×4×4 k-mesh, 1 k-point for the optics, 167 empty bands, spin-polarised): 2.3 min on 16 vCPUs (AMD EPYC).", "Together these used 92 vCPU-minutes."]}}